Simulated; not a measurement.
{"film": "amorphous In–Ga oxide (In:Ga = 1:5)", "defect": "one H in an oxygen vacancy", "method": "Plane-wave PAW DFT in VASP 6.6.1, with the potentials In_d, Ga_d_GW, Zn, O and H, at 450 eV, in a periodic amorphous cell of about 72 metal atoms, made self-consistent at the one k-point (¼, ¼, ¼). Each run begins with a rough one in PBEsol, which in a charged cell gives a BRMIX warning, as it starts from neutral atoms. Every run is a single point at a structure that r²SCAN relaxed in our DFT code, in a cell that a learned potential had quenched. A defect's structure is a minimum from a search about one site. It needn't be the lowest there, nor its charge the stable one. The cell has one defect for about 100 O, and a uniform background cancels any charge. Its O are matched to the perfect film's by the least movement, which also names any vacant site, and a distance from the defect is from the nearest of that site and its H. r²SCAN and LAK are meta-GGAs, and HSE06 is a screened hybrid. A shift is a core electron's binding energy, as XPS sees it, less its element's mean in the perfect cell. An initial-state shift has no hole, and is that of the depth of r²SCAN's 1s level, for the metals too. A shift with the hole comes from the cost in total energy of taking an electron from one atom's O 1s, In 3d, Ga 2p or Zn 2p shell and out of the cell, while the valence electrons relax, without spin, and the atoms and the other core electrons are held. That cost less the 1s level's depth is set against its mean over eight O, or two atoms of that metal, drawn at random from the perfect cell, and the difference is added to the initial-state shift. A defect's cell is aligned with the perfect one on the levels of the half of the atoms that lie furthest from the defect. The atoms described are any hydroxyl's O, the nearest metal to any H on metal and, where electrons are trapped, the nearby metal or pair of metals whose spheres gain most s electrons in r²SCAN. Beside an H, those must also match the metals that hold the electrons in our DFT code. If that leaves no O or no metal, the most changed one is added, which is that within 4 Å whose 1s level the defect moves most, up or down. In, Ga and Zn count as bonded to O within 2.65, 2.35 and 2.5 Å, and to H within 2.45, 2.2 and 2.25, and H to O within 1.3.", "film's_making": "The film is modelled by 8 cubic, periodic and stoichiometric cells of 180 atoms, with no surface and no hydrogen of their own. A learned potential cooled each from a melt, at 10 K/ps from 1,900 to 700 K, at no pressure. r²SCAN relaxed the cells to zero pressure, though a cube keeps a shear stress of about 1 GPa, and aged them: it put a vacancy (neutral, and +2) or a proton at each O, or a hydride beside each metal atom, relaxed, undid that and relaxed again, and kept any form that was over 0.04 eV lower with no O–O or metal–metal bond. A wider search can still find lower ones. A sputtered or ALD film isn't made so, and its structure may differ.", "known_errors": "An initial-state shift can have the wrong sign beside a defect: in our first 450 or so defects, r²SCAN's hole added 0.4 to 1.0 eV at a hydroxyl, and took 0.3 to 1.0 eV from a metal with trapped electrons, 0.2 ± 0.1 from a hydride's metal and 0.1 ± 0.2 from an O beside a vacancy. Beside a charged defect that was alone, with no free carriers, the shifts would be roughly 0.2 eV higher for each positive charge and lower for each negative one, which can be 100% of them, and that isn't added. The few drawn atoms leave the zero of the shifts with a hole unsure by about 0.04 eV, or 8% of a shift of 0.5 eV. In five defects' cells, a cutoff of 600 eV or four k-points moved r²SCAN's shifts by at most 0.01 eV, or 2% of their mean size. Between gases, such shifts were within about 5% of those of PySCF with all electrons, though each metal had only two or three gases. No larger cell was tried, and no second code has repeated a film.", "lab_check": "Against hydroxyls' measured O 1s shifts in eight crystalline hydroxides and oxyhydroxides, r²SCAN's were 14% (0.16 eV) off on average, mostly too small, which passes our bar of 25%. LAK's and HSE06's were 12% off. In amorphous InGaZnO₄, ZnGa₂O₄ and ZnAl₂O₄, seven separations of O 1s from a metal's line, less the same in that metal's own oxide, were 92% (0.23 eV) off in r²SCAN, which misses that bar, though the sources themselves scatter by 0.1 to 0.3 eV. The shifts of metal–metal bonds in GaSe and InSe had the right sign and were 33% too small, but are too few for a test. No shift at a vacancy or a hydride was checked.", "series": "XPS shifts: single H atoms in oxygen vacancies in amorphous In–Ga oxide (In:Ga = 1:5)", "cell": {"name": "cell 1, site 81", "atoms_with_no_defect": "In12 Ga60 O108", "side_Å": 12.97, "film's_density_g/cm³": 5.5}, "charge": "+1", "hydrogen_is": "H on metal", "metals_about_the_vacant_site_in_the_perfect_film": "InGa3", "atoms_within_4_Å_of_the_defect_or_described_below,_by_their_numbers_in_this_cell,_xyz_in_Å": "the vacant site: -0.87 0.07 -0.50; H 179: 0.00 0.00 0.00; Ga 23: -0.28 1.33 1.00; In 6: 0.75 -1.47 -1.11; Ga 60: -0.44 1.54 -2.29; O 177: -0.21 2.48 -0.67; O 78: 0.98 0.37 -2.31; O 161: -1.37 -2.42 -0.74; O 133: -2.10 1.73 1.01; O 104: -0.11 0.28 2.57; O 166: 1.13 -2.52 0.63; O 175: -1.69 0.48 -3.21; Ga 45: -3.10 -1.79 -0.40; O 90: 2.65 -0.39 1.37; O 118: -3.57 -0.75 -1.95; O 101: -3.25 -1.07 1.29; O 144: 1.09 2.53 1.79; Ga 54: -1.29 -1.10 2.97; Ga 62: 2.42 1.23 2.22; Ga 18: 2.13 -1.97 2.05; In 7: -2.37 3.30 -0.31; O 145: 2.79 -1.52 -1.64; O 153: 3.14 1.81 0.07; Ga 69: -3.58 0.77 1.81; Ga 63: -3.54 1.03 -2.86; O 171: -2.74 2.71 -2.29; In 9: 3.74 -0.09 -0.47; In 8: 1.84 3.38 -0.39; O 149: -1.27 -2.81 2.42; Ga 61: -1.46 -1.05 -4.24", "atoms": [{"line": "O 1s of atom 101", "is": "the most changed O within 4 Å", "neighbours_(and_how_many_O_each_metal_has)": "Ga at 1.85 Å (4 O), Ga at 1.94 Å (6 O), Ga at 1.96 Å (5 O)", "from_the_defect_Å": 3.19, "in_the_perfect_film": "Ga at 1.88 Å (4 O), Ga at 1.98 Å (6 O), Ga at 2.00 Å (5 O), Ga at 2.30 Å (5 O)", "moved_from_there_Å": 0.24, "initial-state_shift_in_r²SCAN_eV": 0.32, "of_which_the_change_from_the_perfect_film_eV": -0.34, "shift_with_the_hole_eV": {"r²SCAN": 0.25, "LAK": 0.26, "HSE06": 0.25}}, {"line": "Ga 2p of atom 23", "is": "the nearest metal to an H on metal", "neighbours": "O at 1.86, 1.89, 1.98 and 2.03 Å; H at 1.69 Å; nearest metal Ga at 2.96 Å", "from_the_defect_Å": 1.69, "in_the_perfect_film": "O at 1.85, 1.85, 1.94, 2.06 and 2.07 Å; nearest metal Ga at 3.07 Å", "moved_from_there_Å": 0.17, "initial-state_shift_in_r²SCAN_eV": 0.16, "of_which_the_change_from_the_perfect_film_eV": 0.03, "shift_with_the_hole_eV": {"r²SCAN": -0.11, "LAK": -0.09, "HSE06": -0.09}}], "other_atoms_within_4_Å": {"columns": "the atom (and its neighbours), its distance from the defect in Å, its initial-state shift in r²SCAN, and the change in that from the perfect film, in eV", "rows": ["In 6 (5 O and 1 H, was 6 O) 1.98 0.25 0.04", "Ga 60 (4 O, was 5 O) 2.36 0.40 0.26", "O 177 (In2Ga2) 2.50 0.59 0.18", "O 78 (InGa2) 2.54 0.40 0.17", "O 161 (In2Ga2) 2.55 0.40 0.10", "O 133 (InGa2) 2.56 0.03 0.09", "O 104 (InGa2) 2.58 -0.10 -0.07", "O 166 (In2Ga) 2.84 -0.36 -0.03", "O 175 (Ga3) 2.86 0.42 0.32", "Ga 45 (4 O) 2.91 0.50 0.00", "O 90 (InGa2) 3.01 -0.09 -0.07", "O 118 (Ga3) 3.17 0.17 -0.17", "O 144 (In2Ga2) 3.28 0.33 0.15", "Ga 54 (4 O, was 5 O) 3.42 0.05 -0.07", "Ga 62 (5 O) 3.51 -0.44 -0.02", "Ga 18 (4 O) 3.55 -0.11 -0.16", "In 7 (5 O) 3.57 0.46 0.04", "O 145 (In2Ga) 3.58 -0.25 0.06", "O 153 (In2Ga2) 3.63 -0.53 -0.09", "Ga 69 (6 O) 3.63 -0.47 -0.07", "Ga 63 (5 O) 3.69 0.32 0.11", "O 171 (InGa2) 3.70 0.64 0.02", "In 9 (5 O) 3.77 -0.33 -0.06", "In 8 (6 O) 3.87 0.01 0.05", "O 149 (InGa2) 3.92 -0.25 0.06", "Ga 61 (4 O) 3.94 0.24 0.07"]}, "initial-state_shifts_in_r²SCAN_of_the_cell's_107_O": {"mean_change_from_the_perfect_film_of_the_15_within_4_Å_eV": 0.03, "greatest_eV": {"here": 0.77, "at_the_same_sites_in_the_perfect_film": 0.76}, "number_over_+0.8_eV": {"here": 0, "at_the_same_sites_in_the_perfect_film": 0}}, "rough_addition_to_the_shifts_beside_the_defect_if_it_were_alone,_with_no_background_or_free_carriers,_as_a_point_charge_in_the_film's_calculated_static_permittivity_eV": 0.22, "mean_seconds_for_one_hole_on_16_vCPUs,_with_the_last_two_starting_from_r²SCAN's_orbitals": {"the start in PBEsol": 260, "r²SCAN": 410, "LAK": 506, "HSE06": 3152}, "run_times": ["r²SCAN ground state, with core levels and field gradients, in VASP, 2 runs (180 atoms): 590 to 857 s each on 16 vCPUs (AMD EPYC, Intel Xeon).", "single points with a core hole in r²SCAN, then LAK, then HSE06, in VASP, 2 runs (180 atoms): 3,358 to 5,301 s each on 16 vCPUs (AMD EPYC).", "LAK ground state, with core levels and field gradients, in VASP (180 atoms): 1,344 s on 16 vCPUs (AMD EPYC).", "HSE06 ground state, with core levels and field gradients, in VASP (180 atoms): 4,621 s on 16 vCPUs (AMD EPYC)."]}